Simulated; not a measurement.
{"formula": "K3Cr(O2)4", "space_group": "I-42m", "property": "magnetic ordering temperature, exchange couplings and magnons", "method": {"name": "r²SCAN fit to collinear orders' energies, with a classical Monte Carlo", "program": "The DFT code and UppASD 6.0.2", "known_error": "On insulators in our tests, it came within a quarter of the measured ordering temperature for 8 of 17, and was mostly too high."}, "notes": ["These values belong to the calculated collinear order, which may well not be the real one, and another order would have others.", "The couplings are from the energies of collinear orders, with the relaxed crystal held. 6 runs were made, in cells of up to 24 atoms. The k-meshes have 30 to 36 points.", "The model leaves out anisotropy, which can hold a collinear order against a small gain.", "The Curie–Weiss temperature is much rougher than an ordering temperature, and can have the wrong sign where couplings compete.", "A coupling's neighbours are the number of such pairs that an atom of its first site has, on average.", "With the same couplings, quantum spins S would have mean-field and Curie–Weiss temperatures (S + 1)/S times as large as these classical ones.", "For Cr, Mn, Fe and Ni, r²SCAN's couplings are about 1.2 to 2.2 times too strong (judging by Alaei et al., arXiv:2504.15764). Classical spins order too low, which partly hides that in the temperature.", "The remaining notes are on the crystal's structure and ground state.", "r²SCAN can choose the wrong magnetic order, or give one to a crystal that really has none."], "caution": "Some of these results are doubtful; see the notes after them.", "values": {"curie_temperature_K": null, "mean_field_temperature_K": null, "curie_weiss_temperature_K": -1.0, "model_keeps_the_order": false, "magnon_bandwidth_meV": null, "mean_spins_with_what_they_induce_μB": {"Cr": 1.0}, "chief_couplings": [{"pair": "Cr–Cr", "distance_Å": 6.06, "neighbours": 8, "J_meV": -0.01}, {"pair": "Cr–Cr", "distance_Å": 6.7, "neighbours": 4, "J_meV": -0.04}, {"pair": "Cr–Cr", "distance_Å": 7.55, "neighbours": 2, "J_meV": -0.01}]}, "structure": {"cell": {"a": 6.698, "c": 7.547}, "sites": [["K", "2a", 0, 0, 0], ["K", "4d", 0, 0.5, 0.25], ["Cr", "2b", 0, 0, 0.5], ["O", "8i", 0.1335, 0.1335, 0.3183], ["O", "8i", 0.2055, 0.2055, 0.485]], "relaxed_in": "r²SCAN", "starting_structure": "a measured one from the Crystallography Open Database"}, "ground_state": {"method": "r²SCAN", "program": "dft", "energy_above_hull_meV_per_atom": 220, "magnetic_order": "ferromagnetic", "kind_of_order_is_decided_in_this_method": false}, "notes_on_the_results": {"notes": ["They are fitted to E = −Σ J e·e over pairs of unit vectors, so a positive J favours parallel spins. There are 3 couplings, out to 7.5 Å, which take in those of longer bonds. They have as many terms as there are energies, so nothing tests the fit. One of the orders lies 0.21 meV per spin below the calculated order.", "All of one atom's couplings add up to: Cr −0.26 meV.", "Cooled in UppASD, the model ends in a spiral with a period of about 8.0 Å, 0.22 meV per spin below this order. In that state the Cr–Cr pairs at 6.06 Å that are parallel in this order have a mean cosine of 0.00, and the Cr–Cr pairs at 6.70 Å that are parallel in this order have a mean cosine of −1.00.", "In a classical Monte Carlo (UppASD) the cooled state orders at 0.44 K, against 0.71 K in mean field. Since that state isn't the collinear order that was calculated, neither of its temperatures is given as a value.", "The remaining notes are on the crystal's structure and ground state.", "The magnetic order is undecided, since the lowest states are too close to rank with confidence.", "The gap depends on the order: in r²SCAN and on the same k-points, another state, with opposed spins and no net moment, has a gap that is 0.07 eV wider.", "Without a U, the gap in r²SCAN of a compound with moments on an open d shell can be several times too narrow."]}, "run_times": {"this_property": ["r²SCAN single point, 6 runs (24 atoms, spin-polarised): from 19 s to 30 s (both of those: 36 k-points) on 4 vCPUs (AMD EPYC), summing to 2.6 min.", "UppASD, classical Heisenberg Monte Carlo temperature scan with the model's ground state (1 spin and 7 couplings per cell, supercells of some thousands of spins): 30 s on 16 vCPUs (AMD EPYC).", "Together these used 18 vCPU-minutes."]}}